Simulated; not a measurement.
{"formula": "Ba5Al5Si", "space_group": "P-6m2", "property": "surface energy and work function", "of": {"face": "(1 0 -1 1)", "terminations": ["Ba (out of BaAl), with half a plane of Ba at 0.64 Å and Al3Si at 2.17 Å beneath it as cut", "half a plane of Ba, with Al (out of BaAl) at 0.74 Å and Al at 1.58 Å beneath it as cut"]}, "method": {"name": "r²SCAN on a slab", "program": "dft", "known_error": "In our r²SCAN tests, work functions were 0.2 eV too low on average and up to 0.7 (37 faces of 16 crystals), and five elements' mean surface energies within 21% of measurement; compounds' are untested."}, "notes": ["The surface stress is rough: in our test on one face of a metal, it went from 0.8 to 1.9 N/m with the mesh and the thickness.", "The cut isn't flat, but goes round some atoms.", "The cut breaks 15.0 Ba–Al (3.46 to 3.73 Å), 10.9 Ba–Ba (3.72 to 4.39 Å), 6.8 Ba–Si (3.46 to 4.09 Å) and 2.7 Al–Al (2.80 Å) bonds per nm², for the two new faces together.", "The slab's two sides differ, so its energy and stress are their means, and any pair of numbers is in the order of the terminations.", "The slab is bare and stoichiometric. A learned potential (PET-OMat) chose its cut and starting positions, from which r²SCAN relaxed it, with its middle held. A reconstruction may have been missed, and no other thickness was tried."], "values": {"mean_surface_energy_J_per_m2": 0.64, "work_function_eV": [2.05, 2.14], "mean_tensile_surface_stress_averaged_over_directions_N_per_m": 0.8, "outer_atoms_move_out_from_slab_middle_A": [{"Ba": -0.28}, {"Ba": 0.04}]}, "structure": {"cell": {"a": 5.987, "c": 11.119}, "sites": [["Ba", "1a", 0, 0, 0], ["Ba", "2h", "1/3", "2/3", 0.3205], ["Ba", "2i", "2/3", "1/3", 0.1975], ["Al", "2g", 0, 0, 0.3231], ["Al", "3k", 0.8226, 0.1774, 0.5], ["Si", "1c", "1/3", "2/3", 0]], "relaxed_in": "r²SCAN", "starting_structure": "a calculated one from the Open Quantum Materials Database", "slab": {"atoms": 33, "thickness_A": 14.1, "surface_cell": {"a": 5.99, "b": 12.63, "gamma": 76.3}}}, "ground_state": {"method": "r²SCAN", "program": "dft", "energy_above_hull_meV_per_atom": 14, "magnetic_order": "none"}, "notes_on_the_results": {"notes": ["Another cut of this face gives 0.63 J/m², as the mean of its two sides."]}, "run_times": {"this_property": ["The learned potential PET-OMat, first guess at the structure, which DFT may not use (11 atoms): 7 s on 4 vCPUs (Intel Xeon).", "The learned potential PET-OMat, screening and relaxations of candidate slabs, 3 runs (at most 112 atoms): from 70 s (1 face) to 4.1 min (12 faces) on 16 vCPUs, summing to 6.5 min.", "r²SCAN relaxation in a fixed cell, 6 runs (cell with vacuum): from 12 s (11 atoms, 49 k-points, 5 steps) to 2.5 min (33 atoms, 21 k-points, 6 steps) on 16 vCPUs, summing to 7.3 min.", "r²SCAN single point, 2 runs (11 atoms): 28 s (600 k-points) and 54 s (100 k-points, cell with vacuum) on 4 vCPUs (Intel Xeon).", "r²SCAN single point, 8 runs: from 20 s (11 atoms, 650 k-points) to 80 s (33 atoms, 50 k-points, cell with vacuum) on 16 vCPUs, summing to 5.6 min.", "Together these used 5.3 vCPU-hours.", "These runs were for 6 cuts of its faces together."]}}